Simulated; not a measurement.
{"formula": "CaAl2SiO6", "space_group": "Cc", "property": "vacancy", "of": {"defect": "O vacancy", "site": ["O", "4a", 0.1402, 0.2576, 0.4626], "charge": 0}, "method": {"name": "r²SCAN supercell, relaxed in a fixed cell", "program": "dft", "known_error": "In 25 pure metals the vacancy's energy was 0.3 eV from the measured one on average and up to 1.1 eV off, and O's in twelve oxides 0.8 eV and up to 1.9; no alloy or metallic compound was checked, and of magnetic compounds only two oxides, whose O vacancies were 0.3 and 0.9 eV too high."}, "notes": ["It is in a supercell of 120 atoms that repeats every 10.1 Å.", "In the compound the chemical potential of O is at most its element's, and wherever it is lower, the vacancy costs less by as much.", "Only the neutral defect was calculated, though in a crystal with a gap a charged one may cost less.", "An element's sites are numbered in the order in which the structure lists them.", "The remaining notes are on the crystal's structure and ground state.", "The gap in r²SCAN is typically 20 to 30% too narrow, by our tests."], "caution": "The crystal's structure or ground state is in some doubt; see the notes after the results.", "structure": {"cell": {"a": 9.631, "b": 8.631, "c": 5.268, "beta": 105.91}, "sites": [["Ca", "4a", 0, 0.1866, 0], ["Al", "4a", 0.0081, 0.4107, 0.5208], ["Al", "4a", 0.2972, 0.402, 0.9695], ["Si", "4a", 0.2223, 0.0963, 0.5418], ["O", "4a", 0.1065, 0.4266, 0.8833], ["O", "4a", 0.1402, 0.2576, 0.4626], ["O", "4a", 0.1626, 0.0111, 0.7714], ["O", "4a", 0.3737, 0.4742, 0.7329], ["O", "4a", 0.3719, 0.2226, 0.0802], ["O", "4a", 0.3973, 0.0898, 0.634]], "relaxed_in": "r²SCAN", "starting_structure": "a calculated one from the Materials Project"}, "values": {"formation_energy_with_its_atom_put_in_its_element_eV": 6.05, "the_same_with_no_atom_moved_eV": 6.5, "element_as": "O₂ molecules", "change_of_net_moment_muB": 0.0}, "ground_state": {"method": "r²SCAN", "program": "dft", "energy_above_hull_meV_per_atom": 56, "magnetic_order": "none"}, "notes_on_the_results": {"notes": ["Of the sites that DFT relaxed, the cheapest is O2.", "Relaxing moves the nearest atoms: 1 Si by 0.16 Å inwards; 1 Al by 0.19 Å outwards.", "The crystal's gap in r²SCAN is 5.61 eV, and the vacancy leaves 2.0 electrons in it, about 1.5 eV above the valence band.", "A learned potential (PET-OMat) gave DFT its first guesses, and found no other low minimum by pushing the atoms around this vacancy. Also relaxed: O3, 0.10 eV higher (its largest move is O's 0.28 Å and its shortest new contact is Si–Si at 2.60 Å); O6, 0.13 eV higher (its largest move is Si's 0.21 Å and its highest filled level lies about 1.5 eV above the valence band); O4, 0.40 eV higher (its largest move is Al's 0.23 Å, its shortest new contact is Al–Al at 2.69 Å and its highest filled level lies about 2.1 eV above the valence band); O5, 0.75 eV higher. A further site was relaxed only with that potential, which puts O1 higher, though it can misrank them.", "The remaining notes are on the crystal's structure and ground state.", "Another structure of this formula, one from the Materials Project in space group C2, lies 36 meV per atom below the crystal."]}, "run_times": {"this_property": ["The learned potential PET-OMat, relaxations of a supercell with a vacancy (119 atoms, 6 defect positions): 2.3 min on 16 vCPUs (Intel Xeon).", "r²SCAN relaxation in a fixed cell, 6 runs (4 k-points): from 17 s (119 atoms, 6 steps) to 45 s (119 atoms, 7 steps) on 16 vCPUs (Intel Xeon), summing to 3.1 min.", "r²SCAN single point, 18 runs (119 atoms): from 15 s (4 k-points) to 79 s (18 k-points) on 16 vCPUs, summing to 11 min.", "r²SCAN single point, 2 runs (20 atoms): 17 s (24 k-points) and 49 s (108 k-points) on 4 vCPUs (Intel Xeon).", "Together these used 4.5 vCPU-hours.", "Its runs, timed or not, include those on the perfect crystal, but not any shared ones behind its element's energy."]}}